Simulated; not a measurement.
{"formula": "NbP4O12", "space_group": "C2/c", "property": "lattice thermal conductivity", "of": {"temperature_K": 300}, "method": {"name": "the phonons' Boltzmann equation with three-phonon, four-phonon and isotope scattering but none by spins, and wave-like tunnelling between branches, on forces from r²SCAN", "program": "The DFT code, and phono3py 4.13, with our own scripts for the force constants, the four-phonon rates and the isotopes' scattering", "known_error": "In our test of r²SCAN near 300 K on 44 crystals that are bonded in three dimensions, it lay typically 13% above single crystals' measured values and 50% above polycrystals', and one in ten was off by a factor of 2. None of those was a metal or a magnet, or held hydrogen. Our first tests had four-phonon rates from the quartic constants alone. With this record's method, on r²SCAN's or r²SCAN+rVV10's forces from the DFT code, 68 crystals' conductivities near 300 K lay a median of 12% above their measured values, and missed them by a factor of 1.3 on average. Most of those have no molecular ion."}, "notes": ["The crystal is taken as perfectly ordered, and any mixing of its elements on one kind of site, as in a solid solution, would usually lower the conductivity, and greatly if their masses differ widely.", "The conductivity is a mean over directions, for the perfect lattice as it is at 0 K, whether or not that survives to this temperature.", "The force constants were fitted to the forces in 68 randomly displaced supercells, with Born charges found by perturbation theory with PBEsol+U, on the crystal as relaxed in that, with a U of 3.5 eV on Nb.", "The forces are those of the antiferromagnetic state that was calculated, at 0 K. Heat that the spins carry is left out, and so is their scattering of phonons. That scattering would lower the lattice's part, above all where the spins are disordered. In our test at 300 K, MnF₂, MnO and MnTe, and NiO and Fe₂O₃ with a U, came out at 0.7 to 1.4 times their measured conductivities, but Cr₂O₃ at 3.4 times.", "The strongest bonds set the cubic forces' share, which says little of a loosely held atom.", "The carriers' medians are weighted by the heat that each mode carries, and that of the free path needn't be the product of the other two. These medians follow whichever modes still carry the heat, so more scattering can raise them.", "The carriers' speed along a direction is only its part that way, and the figures that name no direction are of the mean.", "Branches are counted from the lowest at each wavevector.", "The phonons' mesh has 150 wavevectors, and a listed mode's share of the heat is that of all its equivalent wavevectors together. The modes nearest Γ also stand for the longer waves that the mesh misses, so their shares, and those of the lowest frequencies, depend on the mesh.", "Tunnelling between branches is in the conductivity, and is left out of the shares of the heat and of the medians.", "An element's sites are numbered in the order in which the structure lists them.", "The heat capacity and the diffusivity too are the vibrations' alone.", "Wavevectors q are in the reciprocal axes of the conventional cell.", "The remaining notes are on the crystal's structure and ground state.", "r²SCAN can choose the wrong magnetic order, or give one to a crystal that really has none."], "caution": "Some of these results are doubtful; see the notes after them.", "values": {"conductivity_W_per_m_K": 2.5, "conductivity_by_axis_W_per_m_K": {"a": 3.3, "b": 1.8, "c": 1.8}, "principal_conductivities_W_per_m_K": [1.8, 1.8, 3.9], "isotopically_pure_conductivity_W_per_m_K": 2.5, "conductivity_in_100_nm_grains_W_per_m_K": 1.9, "conductivity_by_axis_within_one_100_nm_grain_W_per_m_K": {"a": 2.4, "b": 1.6, "c": 1.5}, "frequency_below_which_heat_is_carried_in_100_nm_grains_cm-1": {"50%": 62, "90%": 335}, "percent_of_heat_by_the_lowest_three_branches_in_100_nm_grains": 56, "lattice_thermal_diffusivity_mm2_per_s": 1.3, "isochoric_heat_capacity_MJ_per_m3_K": 1.95, "heat_carriers": {"median_free_path_nm": 22, "median_speed_km_per_s": 3.3, "median_lifetime_ps": 5.6, "percent_of_heat_capacity_that_carries_half_the_heat": 0.57}, "heat_carriers_along_the_best_direction": {"median_speed_km_per_s": 3.6, "median_lifetime_ps": 6.3, "percent_of_heat_capacity_that_carries_half_the_heat": 0.21}, "heat_carriers_along_the_worst_direction": {"median_speed_km_per_s": 1.9, "median_lifetime_ps": 5.3, "percent_of_heat_capacity_that_carries_half_the_heat": 0.53}, "frequency_below_which_heat_is_carried_cm-1": {"50%": 52, "90%": 254}, "percent_of_heat_by_frequency_cm-1": {"0 to 50": 47, "50 to 100": 30, "100 to 150": 6, "150 to 200": 4, "200 to 250": 3, "250 to 300": 2, "300 to 350": 1, "350 to 400": 1, "400 to 450": 0, "450 to 500": 1, "over 500": 4}, "percent_of_heat_by_branch": {"1": 18, "2": 35, "3": 14, "4": 1, "5": 4, "6": 3, "7 to 102": 25}, "modes_that_carry_the_most_heat": [{"branch": 2, "at": "q = (0, 0, 1/5)", "equivalent_wavevectors": 2, "frequency_cm-1": 28, "speed_km_per_s": 6.1, "lifetime_ps": 37, "percent_of_heat": 13.0}, {"branch": 2, "at": "q = (0, 1/5, 1/5)", "equivalent_wavevectors": 4, "frequency_cm-1": 37, "speed_km_per_s": 4.1, "lifetime_ps": 13, "percent_of_heat": 3.9}, {"branch": 3, "at": "q = (1/3, 1/5, −1/5)", "equivalent_wavevectors": 4, "frequency_cm-1": 62, "speed_km_per_s": 5.5, "lifetime_ps": 5.1, "percent_of_heat": 2.9}, {"branch": 3, "at": "q = (1/3, 0, −1/5)", "equivalent_wavevectors": 2, "frequency_cm-1": 56, "speed_km_per_s": 6.0, "lifetime_ps": 6.3, "percent_of_heat": 2.8}, {"branch": 3, "at": "q = (0, 0, 1/5)", "equivalent_wavevectors": 2, "frequency_cm-1": 30, "speed_km_per_s": 3.9, "lifetime_ps": 19, "percent_of_heat": 2.8}, {"branch": 1, "at": "q = (0, 0, 1/5)", "equivalent_wavevectors": 2, "frequency_cm-1": 25, "speed_km_per_s": 3.5, "lifetime_ps": 23, "percent_of_heat": 2.7}, {"branch": 2, "at": "q = (0, 1/5, 0)", "equivalent_wavevectors": 2, "frequency_cm-1": 32, "speed_km_per_s": 3.7, "lifetime_ps": 18, "percent_of_heat": 2.5}, {"branch": 2, "at": "q = (0, 0, 2/5)", "equivalent_wavevectors": 2, "frequency_cm-1": 52, "speed_km_per_s": 5.0, "lifetime_ps": 11, "percent_of_heat": 2.1}], "heat_capacity_weighted_anharmonic_linewidth_percent_of_frequency": 2.3, "cubic_forces_at_classical_thermal_displacements_percent_of_harmonic": 13, "four_phonon_percent_of_heat_carrying_phonons_scattering": 10, "tunnelling_percent_of_conductivity": 16}, "structure": {"cell": {"a": 12.142, "b": 8.369, "c": 10.355, "beta": 121.42}, "sites": [["Nb", "4e", 0, 0.0547, 0.25], ["P", "8f", -0.0004, 0.2638, 0.9729], ["P", "8f", 0.2009, 0.4844, 0.1871], ["O", "8f", 0.0249, 0.2327, 0.4017], ["O", "8f", 0.0281, 0.1245, 0.9058], ["O", "8f", 0.1177, 0.3847, 0.0329], ["O", "8f", 0.1133, 0.3615, 0.6603], ["O", "8f", 0.1856, 0.0431, 0.3251], ["O", "8f", 0.2293, 0.4024, 0.3247]], "relaxed_in": "r²SCAN", "starting_structure": "a calculated one from the Alexandria database"}, "ground_state": {"method": "r²SCAN", "program": "dft", "energy_above_hull_meV_per_atom": 16, "magnetic_order": "antiferromagnetic", "kind_of_order_is_decided_in_this_method": false}, "notes_on_the_results": {"notes": ["Those differ slightly, which adds to the error of any difference between the runs, and can by itself fail a check.", "The isotopes' scattering is by Tamura's formula, with each atom's density of modes from our own sum over 9,803 wavevectors, in place of phono3py's widths.", "The four-phonon rates are our own sum of the golden rule. Beside the quartic constants, their amplitude has the cubic ones in second order, which cancel much of the quartic term where stiff bonds swing.", "Resonances, which the three-phonon rates already count, are subtracted from the four-phonon ones, and a rate that then falls below zero is set to zero.", "The direction of the lowest principal value lies 2° from c.", "The mean conductivity may not be converged, since in the relaxation-time approximation it changes by 11% between a coarser mesh of phonons and this one.", "The conductivity along a may not be converged, since the mesh of phonons has no more wavevectors along a than the coarser one that checks it.", "The value along b is rough, since in the relaxation-time approximation it changes by 25% between a coarser mesh of phonons and this one.", "The conductivity would be 11% higher without four-phonon scattering, and unchanged in the relaxation-time approximation.", "Our own correction for the longest sound waves, which phono3py's mesh samples poorly, gives 16% of the conductivity.", "The grains' walls are taken to scatter every phonon. The conductivity in grains includes 0.40 W/(m K) of tunnelling, which was calculated again with the walls' scattering added to the modes' widths. The values by axis within one grain include tunnelling.", "Tunnelling isn't calculated again for the mean values without four-phonon scattering and with one isotope of each element, but is held at 0.40 W/(m K).", "By the fitted force constants, the lowest optical mode at Γ is 59 cm⁻¹, with 77% of its kinetic energy on O (26% on O6 and 16% on O5) and 17% on P (16% on P2); and the lowest mode of the waves that double the cell, at q = (1/2, 1/2, 0), is 43 cm⁻¹, with 57% of its kinetic energy on O (17% on O6 and 13% on O2), 22% on Nb and 21% on P (12% on P1). A mode can be low because its atoms are heavy, so these shares needn't show which atom is held most loosely.", "A separate calculation of its harmonic spectrum, by frozen waves, found no imaginary mode at its own wavevectors.", "The remaining notes are on the crystal's structure and ground state.", "Learned potentials relaxed some other structures of this formula and put them higher, and DFT didn't calculate them, so one may still be lower.", "The magnetic order is undecided, since the lowest states are too close to rank with confidence.", "The gap depends on the order: in r²SCAN and on the same k-points, another state, with a net moment of 1.0 μB per formula unit, has a gap that is 0.20 eV narrower.", "Without a U, the gap in r²SCAN of a compound with moments on an open d shell can be several times too narrow."]}, "run_times": {"this_property": ["Drawing of randomly displaced supercells: 8 s on 4 vCPUs (Intel Xeon).", "r²SCAN single point, 73 runs (spin-polarised): from 21 s (102 atoms, 4 k-points) to 8.1 min (170 atoms, 12 k-points) on 16 vCPUs, summing to 2.3 h.", "r²SCAN single point (136 atoms, 2×2×2 k-mesh, spin-polarised): 19 min on 16 vCPUs (Intel Xeon).", "PBEsol+U single point, 2 runs (34 atoms, 18 k-points, spin-polarised): 39 to 41 s each on 4 vCPUs (Intel Xeon).", "PBEsol+U single point (34 atoms, 100 k-points, spin-polarised): 39 s on 16 vCPUs (Intel Xeon).", "PBEsol+U search for the lowest filling of the orbitals (34 atoms, 9 k-points, spin-polarised, light settings): 3.1 min on 4 vCPUs (Intel Xeon).", "PBEsol+U relaxation (34 atoms, 18 k-points, spin-polarised, 10 steps): 48 s on 16 vCPUs (Intel Xeon).", "PBEsol+U single point with band energies, 2 runs (34 atoms, 100 k-points, spin-polarised): 59 s (bands at 66 k-points) and 2.1 min (bands at 39 k-points) on 16 vCPUs.", "PBEsol+U DFPT permittivity and Born charges with their ground state (34 atoms, 45 k-points, further k-points of its own for the field's response, spin-polarised): 74 s on 16 vCPUs (Intel Xeon).", "phono3py and our own script, phonon Boltzmann transport with three-phonon scattering and randomly sampled four-phonon processes, after a fit of force constants to given forces (34 atoms, 150 three-phonon q-points): 16 min on 16 vCPUs (AMD EPYC).", "Together these used 48 vCPU-hours."]}}